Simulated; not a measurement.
{"formula": "YMn4Al8", "space_group": "I4/mmm", "property": "magnetic ground state among collinear orders", "method": {"name": "r²SCAN", "program": "dft", "known_error": "On metals of V to Ni other than oxides and halides in our tests, it told rightly whether a magnet has a net moment or is an antiferromagnet in 82 of 96, made strong magnets' net moments 14% too large on average, and gave moments to 13 of 22 that have no magnetic order."}, "notes": ["The moments are spins alone, and a site's is that within a sphere whose radius is about 0.4 of its atom's shortest bond.", "r²SCAN can give a metal moments that are too large, or that the real one lacks, and can choose the wrong order."], "caution": "Some of these results are doubtful; see the notes after them.", "structure": {"cell": {"a": 8.892, "c": 5.088}, "sites": [["Y", "2a", 0, 0, 0], ["Mn", "8f", 0.25, 0.25, 0.25], ["Al", "8i", 0.3421, 0, 0], ["Al", "8j", 0.2786, 0.5, 0]], "relaxed_in": "r²SCAN", "starting_structure": "a calculated one from the Materials Project"}, "values": {"magnetic_order": "antiferromagnetic", "kind_of_order_is_decided_in_this_method": true, "net_moment_μB_per_formula_unit": 0.0, "site_moments_μB": {"Mn": [2.74, -2.74]}, "list_of_orders": [{"order": "parallel spins", "energy_meV_per_magnetic_atom": 0}, {"order": "the ground state's order (spins opposed in all of the Mn–Mn pairs at 2.60 Å and all at 4.41 Å)", "energy_meV_per_magnetic_atom": 3.9}, {"order": "spins opposed in half of the Mn–Mn pairs at 2.60 Å and half at 4.41 Å", "energy_meV_per_magnetic_atom": 15.0}, {"order": "spins opposed in none of the Mn–Mn pairs at 2.60 Å and 1/4 at 4.41 Å", "energy_meV_per_magnetic_atom": 36}]}, "ground_state": {"method": "r²SCAN", "program": "dft", "energy_above_hull_meV_per_atom": 0}, "notes_on_the_results": {"notes": ["By their coarse meshes of k-points, the list's energies can be several meV off.", "Spins are opposed in all of the Mn–Mn pairs at 2.54 Å. The spins form alternating (111) layers, 2.0 Å apart.", "This is the lowest state found from 12 collinear starts. The list's distances and energies, per Mn, are from rougher runs with fewer k-points, on the structure relaxed from parallel spins. With the two compared states relaxed and with the full k-points, this state lies 20 meV per Mn below parallel spins. The list leaves out further states, from +55 up.", "By our own fit to the orders' energies, the couplings compete. So a non-collinear order, which this search leaves out, may be lower.", "This order ends lower than in the list, after a relaxation that strains the crystal by up to 2.3%."]}}